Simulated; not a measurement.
{"material": "amorphous SiO₂/largely crystalline HfO₂ with an oxide layer of 75% Nb and 25% Li", "family": "dipole layers between amorphous silica and largely crystalline hafnia", "design": {"dopant": "Li", "codopant": "Nb", "share": 75}, "added_cations_1e14_per_cm2": {"Li": 1.81, "Nb": 5.44}, "method": "Learned potentials made this structure. NEP89 quenched the two films, and PET-MAD relaxed them, and then, with every mass set to 25 u, melted the middle of the stack at 5000 K, held it at 3200 K for 4.5 ps, cooled it to 1400 K in 9 ps and then to 100 K, and relaxed it. r²SCAN at 500 eV (PAW, Γ point, dipole correction) then relaxed it for up to 12 steps, towards 0.12 eV/Å. Atoms tagged 0 stayed where the potentials put them, and those tagged 2 moved as one body. The undoped stacks' and crystalline oxides' values were calculated beforehand in the DFT code, with the same PAW files. A threshold shift is the vacuum step of a blank, which is the same stack with a layer of HfO₂, less this stack's.", "check_against_measurements": "This method missed its check: for six elements, differences between mean shifts were 0.32 V off, where 0.25 was allowed and predicting no change gives 0.44. That supports a large change's direction, and not its size. The other quantities are unchecked. No measured shift was compared for Li. No measured shift was compared for Nb.", "limits": "There is no silicon channel, gate metal or fixed charge, and the layer was put at the interface by hand. The potentials have no explicit long-range electrostatics. PET-MAD's energies favour large dipoles more than r²SCAN's do, so it probably exaggerates differences between layers. The slab's free faces can set its gap. The melt's height is fixed by an assumed volume for each oxide, which the added thickness mostly repeats.", "note": "This is one small glass. Its step scatters from glass to glass by 0.6 to 1.2 V, depending on the layer, so only the mean of many is a prediction. A state's shares are as the DFT code divides it among the atoms, and another division would give other shares.", "zero_of_the_shifts": "The blank only adds HfO₂ to HfO₂, which should shift nothing, yet its vacuum step lies 0.26 ± 0.05 V from that of the stack with no layer, for an unknown cause. So the zero of these shifts is unsure by about that much, and those from the blank were mostly more negative than the measured ones.", "threshold_shift_of_all_cells_V": {"mean": -0.38, "standard_error": 0.066, "cells": 128, "mean_from_the_stack_with_no_layer": -0.116}, "r2SCAN": {"vacuum_step_hafnia_less_silica_eV": 0.198, "slab_gap_eV": 1.879, "highest_filled_state_shares": {"O": 0.95, "Si": 0.0, "Hf": 0.05, "Nb": 0.0, "Li": 0.0}, "lowest_empty_state_shares": {"O": 0.33, "Si": 0.03, "Hf": 0.0, "Nb": 0.64, "Li": 0.0}, "threshold_shift_V": -1.878, "largest_force_left_eV_per_angstrom": 0.056, "dopants": {"Li": {"effective_coordination_number": 2.7, "oxygen_bond_angstrom": 1.959, "share_of_its_oxygens_on_Si": 0.8, "share_of_its_oxygens_on_Hf": 0.0}, "Nb": {"effective_coordination_number": 4.25, "oxygen_bond_angstrom": 1.884, "share_of_its_oxygens_on_Si": 0.32, "share_of_its_oxygens_on_Hf": 0.52}}, "Si_O_Si_bridges": 41, "oxygens_on_one_Si": 14, "O_O_bonds": 0}, "structure_from_the_learned_potentials": {"cell_angstrom": [10.5, 10.5, 29.0], "elements": "O O Si O O Si O Si Si O O O Si O O O O O O O O O O Si O O O O O Si Si O Si Si O O O O Si O O O O Si Si O Si Si Si O O Si Si O Si O O O Si O O O Si O Si O O Si O O O Si O O Hf O O O Hf O Hf O O O O O O Hf O O Hf O O O O O Hf O Hf O Hf O Hf O Hf Hf O Hf Hf Hf O Hf O O Hf O O Hf O Hf O Hf O O O O O O O O Hf Hf O Hf O O O O Hf O Hf O O O O O Nb Li Nb O O O O Nb O O O O O O Nb O O Li O Nb Nb O", "tags": "101110010000011110111100011001100101111000100010100000101101001000011010121221211211122112111121122211222212222121212122112212211112111222211212111111111111111111111111", "positions_angstrom": [[8.614, 7.179, 13.394], [4.267, 9.809, 8.612], [2.985, 0.988, 11.503], [5.993, 10.129, 18.003], [3.58, 4.308, 13.672], [1.011, 0.326, 6.565], [6.202, 9.382, 6.692], [8.471, 8.707, 12.869], [4.406, 6.244, 7.034], [1.91, 1.123, 5.464], [3.037, 5.492, 7.424], [6.726, 3.792, 5.004], [10.164, 8.204, 6.452], [1.109, 6.469, 9.857], [9.872, 9.408, 12.331], [1.874, 8.77, 12.733], [6.088, 3.362, 14.097], [7.624, 4.59, 7.422], [2.456, 8.946, 10.191], [8.699, 10.08, 17.034], [3.878, 10.202, 11.946], [2.843, 1.064, 9.895], [8.337, 10.475, 7.682], [10.288, 6.881, 8.994], [7.386, 8.302, 8.731], [1.89, 4.031, 9.189], [7.623, 8.741, 11.457], [5.408, 3.419, 7.286], [9.9, 5.67, 7.988], [4.882, 6.345, 11.112], [4.251, 7.507, 19.238], [10.489, 1.35, 7.27], [3.357, 1.663, 5.99], [2.098, 5.252, 10.246], [8.288, 2.269, 6.351], [1.726, 4.56, 11.69], [3.648, 5.733, 10.24], [1.426, 5.78, 14.066], [7.605, 7.717, 10.212], [9.252, 4.658, 5.5], [2.946, 2.609, 7.271], [0.332, 9.541, 5.839], [6.272, 6.817, 10.483], [2.288, 4.052, 7.6], [7.985, 3.82, 6.032], [8.599, 2.178, 8.986], [7.894, 2.878, 10.315], [4.647, 9.438, 7.071], [2.789, 10.139, 9.117], [0.233, 6.815, 5.817], [1.908, 10.267, 7.789], [6.268, 4.406, 8.275], [8.918, 1.454, 7.589], [4.84, 5.424, 5.668], [1.959, 4.486, 13.343], [10.433, 8.205, 8.066], [4.141, 7.551, 11.92], [6.725, 3.895, 9.718], [7.622, 9.087, 7.346], [9.064, 6.988, 10.08], [4.16, 0.255, 6.218], [5.475, 5.844, 8.242], [0.778, 9.97, 12.834], [4.175, 7.852, 6.824], [10.364, 5.351, 6.456], [8.543, 8.26, 6.293], [1.026, 4.237, 6.599], [3.114, 8.777, 11.698], [3.427, 6.164, 15.809], [4.233, 2.712, 5.074], [6.753, 2.285, 11.504], [5.255, 3.833, 5.689], [2.071, 8.349, 15.53], [6.67, 0.859, 23.935], [7.003, 2.588, 19.9], [6.673, 4.358, 23.945], [1.419, 0.857, 23.936], [6.388, 1.114, 15.61], [2.714, 9.599, 23.567], [5.166, 8.947, 15.246], [9.386, 4.305, 17.916], [9.44, 2.607, 22.176], [3.273, 10.321, 19.486], [0.481, 1.437, 16.58], [2.602, 4.62, 19.467], [9.111, 7.859, 23.988], [6.718, 6.105, 21.984], [9.358, 8.131, 17.814], [5.426, 3.947, 20.321], [6.715, 9.609, 21.978], [4.437, 4.171, 18.677], [3.279, 2.361, 18.773], [8.205, 8.425, 19.332], [2.793, 7.628, 19.979], [6.719, 2.615, 21.982], [9.821, 6.191, 18.527], [6.939, 2.823, 16.259], [1.467, 6.103, 21.984], [2.717, 2.603, 23.57], [6.671, 7.86, 23.937], [6.849, 9.674, 19.84], [0.299, 4.414, 20.402], [7.966, 9.605, 23.562], [4.187, 9.601, 22.176], [0.053, 0.857, 22.462], [7.967, 2.605, 23.566], [0.328, 9.535, 18.279], [7.967, 6.106, 23.569], [2.715, 6.1, 23.571], [0.052, 7.856, 22.463], [3.86, 7.853, 23.994], [6.998, 9.776, 15.9], [3.865, 4.351, 23.996], [0.535, 0.17, 14.256], [5.301, 7.853, 22.466], [0.286, 7.888, 20.379], [4.189, 6.103, 22.183], [9.739, 0.892, 18.275], [1.418, 7.852, 23.939], [0.056, 4.356, 22.466], [6.153, 6.198, 14.65], [1.521, 9.444, 19.916], [9.111, 0.853, 23.987], [9.438, 9.607, 22.17], [8.455, 2.35, 17.403], [3.859, 0.848, 23.989], [1.469, 2.613, 21.982], [1.675, 6.708, 17.778], [8.09, 4.085, 19.382], [5.541, 0.892, 20.292], [1.167, 6.163, 19.721], [5.306, 4.355, 22.47], [5.173, 4.119, 16.549], [1.55, 2.857, 19.884], [3.577, 0.364, 16.777], [4.191, 2.605, 22.182], [1.465, 9.604, 21.98], [9.114, 4.354, 23.99], [5.3, 0.853, 22.464], [4.021, 8.311, 17.834], [8.124, 6.495, 15.221], [1.422, 4.356, 23.944], [8.19, 0.852, 19.696], [9.439, 6.106, 22.18], [4.749, 6.094, 18.708], [8.123, 4.714, 16.233], [4.707, 5.178, 15.078], [8.236, 2.49, 12.914], [1.236, 6.326, 16.02], [5.369, 8.196, 20.205], [7.824, 9.559, 14.074], [0.511, 4.657, 16.404], [1.428, 0.766, 11.982], [0.139, 1.908, 14.911], [5.39, 5.044, 11.978], [10.009, 7.175, 15.934], [9.06, 3.227, 11.319], [0.132, 2.785, 18.539], [5.842, 2.452, 18.156], [7.607, 7.793, 16.575], [5.371, 3.248, 12.444], [8.886, 2.306, 14.648], [3.77, 2.285, 12.036], [0.372, 3.039, 11.372], [1.186, 3.112, 13.761], [4.434, 0.792, 18.464], [3.605, 9.034, 16.205], [0.598, 0.844, 20.177]]}, "structure_after_r2SCAN": {"cell_angstrom": [10.5, 10.5, 29.0], "elements": "O O Si O O Si O Si Si O O O Si O O O O O O O O O O Si O O O O O Si Si O Si Si O O O O Si O O O O Si Si O Si Si Si O O Si Si O Si O O O Si O O O Si O Si O O Si O O O Si O O Hf O O O Hf O Hf O O O O O O Hf O O Hf O O O O O Hf O Hf O Hf O Hf O Hf Hf O Hf Hf Hf O Hf O O Hf O O Hf O Hf O Hf O O O O O O O O Hf Hf O Hf O O O O Hf O Hf O O O O O Nb Li Nb O O O O Nb O O O O O O Nb O O Li O Nb Nb O", "tags": "101110010000011110111100011001100101111000100010100000101101001000011010121221211211122112111121122211222212222121212122112212211112111222211212111111111111111111111111", "positions_angstrom": [[8.734, 7.337, 13.371], [4.267, 9.809, 8.612], [3.029, 1.078, 11.474], [6.115, 10.391, 17.991], [3.659, 4.423, 13.685], [1.011, 0.326, 6.565], [6.202, 9.382, 6.692], [8.532, 8.856, 12.856], [4.406, 6.244, 7.034], [1.91, 1.123, 5.464], [3.037, 5.492, 7.424], [6.726, 3.792, 5.004], [10.164, 8.204, 6.452], [1.125, 6.499, 9.819], [9.9, 9.605, 12.301], [1.874, 8.907, 12.756], [6.143, 3.541, 14.086], [7.624, 4.59, 7.422], [2.443, 9.008, 10.207], [8.818, 10.33, 17.023], [3.9, 10.277, 11.926], [2.896, 1.114, 9.859], [8.337, 10.475, 7.682], [10.288, 6.881, 8.994], [7.386, 8.302, 8.731], [1.939, 4.06, 9.194], [7.682, 8.839, 11.435], [5.408, 3.419, 7.286], [9.9, 5.67, 7.988], [4.875, 6.442, 11.091], [4.36, 7.792, 19.225], [10.489, 1.35, 7.27], [3.357, 1.663, 5.99], [2.14, 5.311, 10.221], [8.288, 2.269, 6.351], [1.82, 4.684, 11.688], [3.667, 5.857, 10.172], [1.528, 5.971, 14.025], [7.633, 7.774, 10.231], [9.252, 4.658, 5.5], [2.946, 2.609, 7.271], [0.332, 9.541, 5.839], [6.272, 6.922, 10.5], [2.288, 4.052, 7.6], [7.985, 3.82, 6.032], [8.599, 2.178, 8.986], [7.923, 2.906, 10.329], [4.647, 9.438, 7.071], [2.796, 10.174, 9.122], [0.233, 6.815, 5.817], [1.908, 10.267, 7.789], [6.268, 4.406, 8.275], [8.918, 1.454, 7.589], [4.84, 5.424, 5.668], [2.05, 4.654, 13.34], [10.433, 8.205, 8.066], [4.113, 7.615, 11.931], [6.747, 3.91, 9.709], [7.622, 9.087, 7.346], [9.07, 7.002, 10.08], [4.16, 0.255, 6.218], [5.475, 5.844, 8.242], [0.806, 10.135, 12.838], [4.175, 7.852, 6.824], [10.364, 5.351, 6.456], [8.543, 8.26, 6.293], [1.026, 4.237, 6.599], [3.106, 8.863, 11.719], [3.521, 6.37, 15.747], [4.233, 2.712, 5.074], [6.779, 2.368, 11.536], [5.255, 3.833, 5.689], [2.19, 8.6, 15.513], [6.781, 1.141, 23.928], [7.112, 2.863, 19.909], [6.784, 4.64, 23.938], [1.53, 1.139, 23.929], [6.567, 1.363, 15.6], [2.825, 9.881, 23.56], [5.276, 9.188, 15.247], [9.523, 4.554, 17.918], [9.551, 2.889, 22.169], [3.373, 10.6, 19.46], [0.592, 1.66, 16.578], [2.726, 4.891, 19.48], [9.222, 8.141, 23.981], [6.829, 6.387, 21.977], [9.478, 8.384, 17.821], [5.537, 4.223, 20.304], [6.826, 9.89, 21.971], [4.546, 4.459, 18.675], [3.393, 2.642, 18.746], [8.316, 8.691, 19.324], [2.905, 7.903, 19.966], [6.83, 2.897, 21.975], [9.954, 6.44, 18.513], [7.065, 3.07, 16.292], [1.578, 6.385, 21.977], [2.828, 2.884, 23.562], [6.782, 8.142, 23.93], [6.968, 9.946, 19.836], [0.414, 4.682, 20.381], [8.077, 9.887, 23.555], [4.298, 9.883, 22.169], [0.164, 1.138, 22.455], [8.078, 2.887, 23.559], [0.442, 9.799, 18.276], [8.078, 6.388, 23.562], [2.826, 6.382, 23.564], [0.163, 8.137, 22.456], [3.971, 8.135, 23.987], [7.109, 10.006, 15.923], [3.976, 4.633, 23.989], [0.578, 0.367, 14.244], [5.412, 8.135, 22.459], [0.4, 8.158, 20.359], [4.3, 6.385, 22.176], [9.854, 1.146, 18.291], [1.529, 8.134, 23.932], [0.166, 4.638, 22.459], [6.272, 6.374, 14.607], [1.633, 9.718, 19.92], [9.222, 1.135, 23.98], [9.549, 9.889, 22.163], [8.59, 2.594, 17.396], [3.97, 1.13, 23.982], [1.58, 2.894, 21.976], [1.803, 6.939, 17.748], [8.205, 4.34, 19.357], [5.64, 1.165, 20.269], [1.286, 6.43, 19.725], [5.417, 4.637, 22.463], [5.278, 4.38, 16.548], [1.67, 3.13, 19.883], [3.711, 0.655, 16.745], [4.302, 2.887, 22.175], [1.576, 9.886, 21.973], [9.226, 4.636, 23.983], [5.412, 1.135, 22.457], [4.118, 8.601, 17.825], [8.235, 6.729, 15.233], [1.533, 4.637, 23.937], [8.292, 1.124, 19.69], [9.55, 6.388, 22.173], [4.856, 6.379, 18.684], [8.243, 4.958, 16.234], [4.815, 5.379, 15.05], [8.261, 2.622, 12.954], [1.36, 6.562, 15.999], [5.477, 8.481, 20.187], [7.888, 9.707, 14.059], [0.653, 4.882, 16.379], [1.472, 0.893, 11.951], [0.219, 2.108, 14.919], [5.385, 5.12, 11.917], [10.118, 7.402, 15.919], [9.101, 3.281, 11.31], [0.27, 3.038, 18.524], [5.964, 2.712, 18.149], [7.716, 8.028, 16.578], [5.393, 3.354, 12.462], [8.984, 2.552, 14.658], [3.811, 2.371, 12.013], [0.406, 3.147, 11.672], [1.229, 3.288, 13.702], [4.548, 1.071, 18.451], [3.712, 9.315, 16.19], [0.706, 1.117, 20.17]]}, "run_times": ["melt and quench of 2 cells with the learned potential PET-MAD, 64 runs (168 atoms): 2,368 to 6,025 s each on 4 vCPUs (AMD EPYC, Intel Xeon).", "r²SCAN relaxation, 128 runs (168 atoms): 86 to 1,017 s each on 16 vCPUs (AMD EPYC, Intel Xeon).", "HSE06 single point, 4 runs (168 atoms): 381 to 480 s each on 16 vCPUs (AMD EPYC)."]}